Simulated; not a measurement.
{"formula": "PbS", "space_group": "Fm-3m", "property": "point defect", "of": {"defect": "N on S's site"}, "method": {"name": "HSE06 supercell at one k-point, with the atoms relaxed from where r²SCAN+rVV10 left them after a search in PBEsol, and corrected for its size, with r²SCAN+rVV10's changes of energy in a larger supercell of 128 atoms", "program": "VASP 6.6.1, with our DFT code for the band gap and the permittivities, our DFT code for the step to the valence-band top, and pydefect 0.10.1 for the correction", "known_error": "Only two deep acceptors' levels were checked, which were 0.06 and 0.13 eV deeper than measured; those tests had no larger supercell and no relaxation in the hybrid. Any check of this hybrid's levels against measurement, here or in the notes, used r²SCAN's step from the supercell's highest filled level to the valence-band top. None was repeated with the hybrid's own step, which is used here. That step is calculated in our DFT code, and is taken to be the same in VASP."}, "notes": ["Charges from +3 to −1 were calculated, in a supercell of 54 atoms whose images lie 12.6 Å apart. There, at one mean-value k-point, away from Γ, VASP relaxed 17 defect structures with PBEsol, and then, with r²SCAN+rVV10, the best at each charge that the defect held. A relaxation stops, often at its first step in the second functional, once it is predicted to gain under 4 meV more in the first or 8 meV in the second, and that gain is counted. One that runs out of steps may have up to 50 meV left. The size correction (after Kumagai and Oba) uses a static permittivity of over 200.", "Only the nearest neighbours are listed, so longer bonds may be left out.", "A shallow level's depth isn't the hybrid's own, since the model takes its mass and permittivity from the study in r²SCAN.", "The remaining notes are on the crystal's structure and ground state.", "The ground state's two gaps alone don't show whether spin–orbit coupling has inverted the bands.", "Without spin–orbit coupling, the gap in r²SCAN+rVV10 of a compound of Pb, Bi or Po can be far wider than the real one, as it is in PbTe and Bi₂Te₃.", "With spin–orbit coupling a gap in r²SCAN+rVV10 is usually too narrow, unless the bands are inverted, so it needn't be nearer the real one than the gap without."], "structure": {"cell": {"a": 5.941}, "sites": [["Pb", "4a", 0, 0, 0], ["S", "4b", 0.5, 0.5, 0.5]], "relaxed_in": "r²SCAN+rVV10", "starting_structure": "a measured one from the Crystallography Open Database"}, "values": {"host_band_gap_eV": 0.81, "stable_charges": [0, -1], "transition_levels": [{"charges": "0/-1", "above_valence_band_eV": 0.0, "below_conduction_band_eV": 0.81, "kind": "shallow acceptor"}]}, "ground_state": {"method": "r²SCAN+rVV10", "program": "our DFT code", "energy_above_hull_meV_per_atom": 0, "magnetic_order": "none"}, "notes_on_the_results": {"notes": ["VASP then relaxed the perfect cell and six of the defect's structures in HSE06, on the same lattice but without dispersion forces. The perfect cell's atoms hardly moved. The valence-band top is the perfect cell's highest level, moved by HSE06's own step from its k-point to the true top, and the gap of 0.8 eV is HSE06's by our DFT code. These values leave out spin–orbit coupling, which narrows the ground state's gap by 0.48 eV. The step from the perfect cell's highest filled level to the valence-band top is 0.40 eV, by two HSE06 runs in our DFT code on r²SCAN+rVV10's structures: the perfect supercell at its one k-point, and the crystal's own cell on a k-mesh. Having only one k-point shifts that level, usually downwards through the exact exchange, and counting the step from it cancels that error.", "With r²SCAN+rVV10, VASP also relaxed the states that are stable or nearly so in a larger supercell, of 128 atoms whose images lie 16.8 Å apart, and corrected them likewise. That changed their energies by −0.05 eV at −1. HSE06 wasn't run in that cell, and its energies at those charges are given the same changes.", "As the Fermi level rises through the gap, the defect's charge goes from 0 to −1. (0/−1) is shallow: no deeper state of its hole was found, and a hydrogen-like model with a calculated band mass of 0.16 free-electron masses binds it by under 0.01 eV. No positive state was found to be stable in the gap (though the crossing (+2/−1) lies only 0.04 eV inside the valence band).", "Counting from the valence-band top, the study from r²SCAN+rVV10's energies, in the same gap, has (0/−1) shallow, under 0.01 eV from the valence-band top by a hydrogen-like model.", "At a charge of −1, it has 6 Pb at 2.59 to 2.71 Å, where S had 6 Pb at 2.97 Å.", "At a charge of +1 it can rearrange, but the best such structure that was found misses being stable by 0.14 eV where it comes nearest: it has 1 S at 1.69 Å and 2 Pb at 2.31 to 2.47 Å, where S had 6 Pb at 2.97 Å, and lies 3.2 Å off the site.", "The defect's own relaxation in HSE06 gained 0.07 eV at +3, 0.05 eV at +2, 0.05 eV at +1, 0.03 eV at 0 and 0.00 eV at −1.", "These further numbers aren't settled. Another state at a charge of 0 isn't counted, since some of the charge is in a band. If it is counted, then by HSE06's own states, at +3, +2, +1, 0 and −1, (0/−1) lies 0.03 eV inside the valence band. The energy of so spread a hole depends on the cell. At its one k-point, the perfect crystal's highest filled level lies 0.40 eV below the valence-band top, and the hole gains up to 0.09 eV by exchange with itself."]}, "run_times": {"this_property": ["Our DFT code, r²SCAN single point, 2 runs (2 atoms): 3 s (6×6×6 k-mesh) and 3 s (9×9×9 k-mesh) on 4 vCPUs.", "Our DFT code, r²SCAN single point with band energies, 3 runs (2 atoms): from 2 s (432 k-points, bands at 12 k-points) to 4 s (7×7×7 k-mesh, bands at 4 k-points) on 4 vCPUs (AMD EPYC), summing to 10 s.", "Our DFT code, HSE06 single point with band energies (2 atoms, 7×7×7 k-mesh, bands at 1 k-point): 10 s on 16 vCPUs (AMD EPYC).", "Our DFT code, r²SCAN DFPT Γ-point phonons, permittivity and Born charges with their ground state (2 atoms, 9×9×9 k-mesh, 9×9×9 k-mesh for the density and further k-points of its own for the field's response): 24 s on 4 vCPUs (AMD EPYC).", "Our DFT code, r²SCAN DFPT Γ-point phonons with their ground state (2 atoms, 14×14×14 k-mesh): 8 s on 16 vCPUs (AMD EPYC).", "pydefect, finite-size charge corrections, 23 runs: 1 to 4 s each on 4 vCPUs, summing to 47 s.", "Our DFT code, HSE06 single point of the perfect supercell for the step to the valence-band top (54 atoms, 1 k-point): 13 s on 16 vCPUs (Intel Xeon).", "Our DFT code, HSE06 single point with band edges for the step to the valence-band top (2 atoms, 441 k-points): 5 s on 16 vCPUs (Intel Xeon).", "Its runs, timed or not, include those on the perfect crystal, and the semilocal search for the defect's structures."]}}